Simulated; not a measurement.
{"formula": "Y2ZnGa3", "space_group": "P3m1", "property": "plasma frequency and Fermi velocity", "method": {"name": "r²SCAN", "program": "Our DFT code and BoltzTraP2 26.3.1", "known_error": "In our tests on 28 metals, its plasma frequencies missed the measured ones by 13% in the median and were mostly too high, most of all in the magnets Fe and FeSn, at 1.7 and 2.6 times the measured."}, "notes": ["BoltzTraP2 interpolated the bands from 211 irreducible k-points. The sums over the Fermi surface are at 300 K, without spin–orbit coupling. The plasma frequency is Drude's, unscreened. All electrons are taken to have one mean free path λ, which isn't calculated. Correlations that make electrons heavier are left out."], "caution": "The crystal's structure or ground state is in some doubt; see the notes after the results.", "values": {"plasma_frequency_eV": 4.14, "rms_fermi_velocity_1e5_m_per_s": 5.34, "resistivity_times_mean_free_path_1e-16_ohm_m2": 16.3, "lowest_plasma_frequency_eV": 4.07, "highest_plasma_frequency_eV": 4.18, "resistivity_times_mean_free_path_along_best_axis_1e-16_ohm_m2": 16.0, "resistivity_times_mean_free_path_along_worst_axis_1e-16_ohm_m2": 16.4}, "structure": {"cell": {"a": 4.327, "c": 7.456}, "sites": [["Y", "1a", 0, 0, 0], ["Y", "1a", 0, 0, 0.4886], ["Zn", "1b", "1/3", "2/3", 0.2349], ["Ga", "1b", "1/3", "2/3", 0.7656], ["Ga", "1c", "2/3", "1/3", 0.2497], ["Ga", "1c", "2/3", "1/3", 0.7262]], "relaxed_in": "r²SCAN", "starting_structure": "a calculated one, made by putting other elements into a structure from the Materials Project or the Crystallography Open Database and relaxing it with the learned potential PET-OMat"}, "ground_state": {"method": "r²SCAN", "program": "our DFT code", "energy_above_hull_meV_per_atom": 35, "magnetic_order": "none"}, "repeats": [{"of": "a sum over the Fermi surface", "report": ["Fermi surface at 300 K, on the structure that our DFT code relaxed, by BoltzTraP2 on VASP's bands in r²SCAN without spin–orbit coupling.", "The plasma frequency is 4.19 eV in the ab plane and 4.09 along c, with a root mean square of 4.15. The root-mean-square velocity is 5.37 × 10⁵ m/s. On its own k-mesh and at 300 K, this sum has 0.46 states per eV and atom at the Fermi level.", "With one mean free path for all electrons, the resistivity times that path is 16.4 × 10⁻¹⁶ Ω m² in the ab plane and 15.9 along c, with a harmonic mean of 16.3.", "Each run chooses its own uniform k-mesh, which here has 2,025 points, so part of any difference from another run may be the mesh's."], "run_times": {"this_calculation": ["BoltzTraP2, band interpolation and Boltzmann transport, 2 runs (6 atoms, 5 bands): 8 s (94 irreducible k-points) and 8 s (211 irreducible k-points) on 4 vCPUs (AMD EPYC)."]}}], "notes_on_the_results": {"notes": ["The plasma frequency is 4.18 eV in the ab plane and 4.07 along c, with a root mean square of 4.14. On their own k-mesh, these sums have 0.46 states per eV and atom at the Fermi level.", "The resistivity times λ is 16.4 × 10⁻¹⁶ Ω m² in the ab plane and 16.0 along c, with a harmonic mean of 16.3.", "The remaining notes are on the crystal's structure and ground state.", "Another structure of this formula, one from Alexandria in space group Imm2, lies 7 meV per atom below the crystal."]}, "run_times": {"this_property": ["Our DFT code, r²SCAN single point with band energies, 2 runs (6 atoms, 450 k-points): 15 s (bands at 94 k-points) and 21 s (bands at 211 k-points) on 4 vCPUs (AMD EPYC).", "Our DFT code, r²SCAN single point with band energies (6 atoms, 450 k-points, bands at 320 k-points): 18 s on 16 vCPUs (Intel Xeon).", "BoltzTraP2, band interpolation and Boltzmann transport, 2 runs (6 atoms, 5 bands): 8 s (211 irreducible k-points) and 10 s (94 irreducible k-points) on 4 vCPUs (AMD EPYC).", "Together these used 8.4 vCPU-minutes."]}}